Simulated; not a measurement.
{"formula": "KEuFeH6", "space_group": "F-43m", "property": "relaxed structure and formation energy", "method": {"name": "r²SCAN", "program": "dft", "known_error": "On compounds other than oxides and halides in our tests, it missed measured formation enthalpies by 0.06 eV per atom and volumes by 1.6% on average. Its competing phases and elements may have used any of our builds. Put on one zero, their energies agreed within 0.13 meV per atom in nine of ten, but about one magnetic run in fifty ended in another state."}, "notes": ["A learned potential took the relaxation's first steps, and DFT finished it. No distortion of lower symmetry was looked for, except any that an order of spins or orbitals brings, so the crystal may be unstable against one.", "The hull is built from a list of measured and predicted phases of these elements, in the same method. Most of those were relaxed by a learned potential and then loosely by DFT, which in a few left the potential's cell as it was.", "In our tests the cohesive energies of 22 transition metals missed by 0.4 eV per atom on average, and a compound carries its elements' errors in proportion.", "The formation energy leaves out zero-point energy, which matters with so much hydrogen.", "Our list of phases has no other structure of this formula, so none was compared.", "r²SCAN can make the volume of a compound of divalent Eu 5% too small.", "r²SCAN can choose the wrong magnetic order, or give one to a crystal that really has none.", "r²SCAN puts the magnetic metals Cr, Fe and Co too low in energy beside many of their compounds, so this crystal's energy above the hull may be too high."], "caution": "Some of these results are doubtful; see the notes after them.", "structure": {"cell": {"a": 7.462}, "sites": [["K", "4a", 0, 0, 0], ["Eu", "4b", 0.5, 0.5, 0.5], ["Fe", "4c", 0.25, 0.25, 0.25], ["H", "24g", 0.0361, 0.25, 0.25]], "relaxed_in": "r²SCAN", "before_relaxation": {"source": "a calculated one, made by putting other elements into a structure from the Materials Project or the Crystallography Open Database and relaxing it with the learned potential PET-OMat", "space_group": "F-43m", "cell": {"a": 7.442}, "sites": [["K", "4a", 0, 0, 0], ["Eu", "4b", 0.5, 0.5, 0.5], ["Fe", "4c", 0.25, 0.25, 0.25], ["H", "24g", 0.0339, 0.25, 0.25]]}}, "values": {"formation_energy_eV_per_atom": -0.341, "energy_above_hull_meV_per_atom": 23, "cohesive_energy_eV_per_atom": 2.75, "band_gap_eV": 0.26, "gap_is_direct": false, "least_direct_gap_eV": 0.28, "density_g_per_cm3": 4.04, "volume_Å3_per_atom": 11.54, "magnetic_order": "ferrimagnetic", "kind_of_order_is_decided_in_this_method": true, "net_moment_μB_per_formula_unit": 6.0, "dimensions_of_bonding": 3, "is_polar": false, "nearest_neighbours_Å": {"Fe–H": 1.6, "Eu–H": 2.65, "K–H": 2.65}, "neighbours": {"K": "12 H at 2.65 Å [distorted KH₁₂ cuboctahedron]", "Eu": "12 H at 2.65 Å and 4 Fe at 3.23 Å [distorted EuH₁₂ cuboctahedron]", "Fe": "6 H at 1.60 Å, 4 K at 3.23 Å and 4 Eu at 3.23 Å [FeH₆ octahedron]", "H": "1 Fe at 1.60 Å, 2 K at 2.65 Å and 2 Eu at 2.65 Å"}, "shortest_distances_of_other_pairs_Å": {"K–Eu": 3.73}, "lowest_mixture_of_other_formulas": [{"formula": "Eu2FeH6", "space_group": "Fm-3m", "share_of_atoms": 0.5, "formation_energy_eV_per_atom": -0.578, "structure_is_from": "the Materials Project"}, {"formula": "K3FeH6", "space_group": "Fm-3m", "share_of_atoms": 0.37, "formation_energy_eV_per_atom": -0.203, "structure_is_from": "Alexandria"}, {"formula": "H2", "share_of_atoms": 0.111}, {"formula": "Fe", "share_of_atoms": 0.018}], "energy_above_that_mixture_meV_per_atom": 23}, "notes_on_the_results": {"notes": ["Through its 12 H, Eu shares faces with 4 Fe, and corners with 12 Eu. Through its 6 H, Fe shares faces with 4 Eu. That count leaves out K.", "The formation energy is relative to bcc K, distorted bcc Eu (antiferromagnetic in r²SCAN), ferromagnetic bcc Fe and H₂ molecules.", "A distortion to a lower symmetry shifts atoms by up to 0.05 Å, which is averaged out in the structure that is given. Before that averaging, Eu has 12 H (3 at 2.63, 6 at 2.65 and 3 at 2.68 Å).", "The band gap is indirect, from a point near k = (0.85, 0.5, 0.15) to X. Both edges of the gap belong to the majority spin. The least direct gap within one spin lies at X. r²SCAN puts europium's filled 4f states too high, so the real gap may be much wider than r²SCAN's. Here k is in the reciprocal axes of the conventional cell."]}, "run_times": {"relaxation_and_ground_state": ["r²SCAN single point, 10 runs (9 atoms, spin-polarised): from 15 s (7×7×7 k-mesh, light settings) to 57 s (1,024 k-points) on 4 vCPUs (Intel Xeon), summing to 4.8 min.", "r²SCAN single point, 4 runs (18 atoms, spin-polarised): from 7 s (256 k-points, light settings) to 59 s (500 k-points) on 16 vCPUs, summing to 1.9 min.", "r²SCAN relaxation (9 atoms, 7×7×7 k-mesh, spin-polarised, 5 steps): 1.8 min on 4 vCPUs (Intel Xeon).", "r²SCAN relaxation (18 atoms, 196 k-points, spin-polarised, 4 steps): 96 s on 16 vCPUs (Intel Xeon).", "r²SCAN single point, 9 runs (spin-polarised): from 10 s (18 atoms, 256 k-points, light settings) to 28 s (36 atoms, 108 k-points, light settings) on 16 vCPUs (Intel Xeon), summing to 2.1 min.", "r²SCAN single point (9 atoms, 7×7×7 k-mesh, spin-polarised): 12 s on 4 vCPUs (Intel Xeon).", "r²SCAN relaxation, 2 runs (18 atoms, spin-polarised): 16 s (108 k-points, 5 steps) and 28 s (196 k-points, 6 steps) on 16 vCPUs (Intel Xeon).", "r²SCAN single point with band energies (9 atoms, 7×7×7 k-mesh, bands at 119 k-points, spin-polarised): 10 s on 16 vCPUs (Intel Xeon).", "r²SCAN single point with band energies (9 atoms, 7×7×7 k-mesh, bands at 22 k-points, spin-polarised): 12 s on 4 vCPUs (Intel Xeon).", "Together these used 2.2 vCPU-hours."]}}